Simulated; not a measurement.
{"formula": "Zr3Cu4Si2", "space_group": "P-62m", "property": "surface energy and work function", "of": {"face": "(0 0 0 1)", "terminations": ["Cu3Si2, with Zr3Cu at 1.99 Å beneath it as cut", "Zr3Cu, with Cu3Si2 at 1.99 Å beneath it as cut"]}, "method": {"name": "r²SCAN on a slab", "program": "dft", "known_error": "In our r²SCAN tests, work functions were 0.2 eV too low on average and up to 0.7 (37 faces of 16 crystals), and five elements' mean surface energies within 21% of measurement; compounds' are untested."}, "notes": ["The surface stress is rough: in our test on one face of a metal, it went from 0.8 to 1.9 N/m with the mesh and the thickness.", "The cut breaks 25.9 Zr–Cu (2.95 to 3.02 Å), 17.3 Zr–Si (2.76 Å) and 8.6 Cu–Cu (2.53 Å) bonds per nm², for the two new faces together.", "The slab's two sides differ, so its energy and stress are their means, and any pair of numbers is in the order of the terminations.", "The slab is bare and stoichiometric. A learned potential (PET-OMat) chose its cut and starting positions, from which r²SCAN relaxed it, with its middle held. A reconstruction may have been missed, and no other thickness was tried."], "structure": {"cell": {"a": 6.332, "c": 3.987}, "sites": [["Zr", "3f", 0.4101, 0, 0], ["Cu", "1a", 0, 0, 0], ["Cu", "3g", 0.7539, 0, 0.5], ["Si", "2d", "1/3", "2/3", 0.5]], "relaxed_in": "r²SCAN", "starting_structure": "a measured one from the Crystallography Open Database", "slab": {"atoms": 27, "thickness_A": 12.0, "surface_cell": {"a": 6.33, "b": 6.33, "gamma": 120.0}}}, "values": {"mean_surface_energy_J_per_m2": 2.39, "work_function_eV": [4.9, 4.25], "mean_tensile_surface_stress_averaged_over_directions_N_per_m": 1.4, "outer_atoms_move_out_from_slab_middle_A": [{"Cu": -0.18, "Si": 0.01}, {"Zr": -0.06, "Cu": 0.06}]}, "ground_state": {"method": "r²SCAN", "program": "dft", "energy_above_hull_meV_per_atom": 0, "magnetic_order": "none"}, "run_times": {"this_property": ["The learned potential PET-OMat, first guess at the structure, which DFT may not use (9 atoms): 7 s on 4 vCPUs (AMD EPYC).", "The learned potential PET-OMat, screening and relaxations of candidate slabs, 3 runs (at most 112 atoms): from 25 s (1 face) to 3.4 min (11 faces) on 16 vCPUs, summing to 4.6 min.", "r²SCAN relaxation in a fixed cell, 4 runs (cell with vacuum): from 26 s (27 atoms, 36 k-points, 5 steps) to 2.2 min (54 atoms, 30 k-points, 5 steps) on 16 vCPUs (AMD EPYC), summing to 5.3 min.", "r²SCAN single point, 5 runs: from 28 s (27 atoms, 81 k-points, cell with vacuum) to 2.7 min (54 atoms, 70 k-points, cell with vacuum) on 16 vCPUs (AMD EPYC), summing to 7.2 min.", "r²SCAN single point, 3 runs (9 atoms): from 32 s (1,377 k-points) to 2.1 min (1,728 k-points) on 4 vCPUs (AMD EPYC), summing to 4.5 min.", "Together these used 4.9 vCPU-hours.", "These runs were for 4 cuts of its faces together."]}}